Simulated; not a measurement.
{"formula": "Y6Ir5Al7", "space_group": "P6_3/mcm", "property": "Mössbauer parameters", "of": {"nucleus": "193Ir"}, "method": {"name": "r²SCAN", "program": "dft", "known_error": "These runs use's own PAW data, which differ from the ground state's."}, "notes": ["Spin–orbit coupling is left out, which can move the gradients at and beside Ir. In our tests it moved some heavy elements' by next to nothing, and Bi's in Bi₂Se₃ by over half."], "caution": "Some of these results are doubtful; see the notes after them.", "values": {"sites": {"Ir1": {"isomer_shift_mm_per_s": 0.52, "quadrupole_splitting_mm_per_s": -0.02}, "Ir2": {"isomer_shift_mm_per_s": 0.67, "quadrupole_splitting_mm_per_s": 2.4, "Vzz_1e21_V_per_m2": 15.4, "asymmetry": 0.22, "Vzz_axis": "along c"}}, "mean_isomer_shift_mm_per_s": 0.61}, "structure": {"cell": {"a": 9.468, "c": 8.526}, "sites": [["Y", "12k", 0.3263, 0, 0.0566], ["Ir", "4d", "1/3", "2/3", 0], ["Ir", "6g", 0.8251, 0, 0.25], ["Al", "2b", 0, 0, 0], ["Al", "12j", 0.1701, 0.6716, 0.25]], "relaxed_in": "r²SCAN", "starting_structure": "a guess, made by putting other elements into another crystal's structure, and relaxing or resizing it with learned potentials"}, "ground_state": {"method": "r²SCAN", "program": "dft", "energy_above_hull_meV_per_atom": 0, "magnetic_order": "none"}, "notes_on_the_results": {"notes": ["The parameters are for atoms at rest. Velocities are for the γ ray of 73 keV. The splitting has the sign of eQVzz, for the ground level's tabulated quadrupole moment Q of +751 mb (Stone, IAEA, INDC(NDS)-0833, 2021). A site's number counts its element's sites in the structure's order.", "At Ir1, a coarser mesh of k-points changes the quadrupole splitting by 0.02 mm/s.", "So its gradient, in 10²¹ V/m², isn't given as a value: Vzz = −0.099 along c and η = 0.", "By Löwdin's projections in the DFT code, Ir1's d orbitals hold 8.08 electrons, and dxy + dx²−y² − (dxz + dyz)/2 − dz² is +0.04, with z along the axis of Vzz; Ir2's d orbitals hold 8.06 electrons, and dxy + dx²−y² − (dxz + dyz)/2 − dz² is −0.11, with z along the axis of Vzz. These counts move charge from anions to cations, so they compare only between sites with like neighbours, and to about 0.03 electron. A positive imbalance makes Vzz more positive, but uneven p orbitals, which aren't counted, often outweigh it.", "The isomer shift is against Ir metal, from the density at the nucleus by a straight line that is fitted to the measured shifts of 7 sites. So few sites make the known error itself unsure, and five of them are complex ions, which we calculated in salts of our own choice."]}, "run_times": {"this_property": ["r²SCAN single point with electric field gradients (36 atoms, 6×6×6 k-mesh): 5.1 min on 4 vCPUs (Intel Xeon).", "r²SCAN single point with electric field gradients on a coarser k-mesh as a check (36 atoms, 5×5×5 k-mesh): 42 s on 4 vCPUs (Intel Xeon).", "r²SCAN single point (36 atoms, 162 k-points): 73 s on 16 vCPUs (Intel Xeon).", "Together these used 43 vCPU-minutes."]}}